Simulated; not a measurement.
{"formula": "Cd2PaVO6", "space_group": "R3", "property": "magnetocrystalline anisotropy and orbital moments", "method": {"name": "r²SCAN with spin–orbit coupling, in the projected form, self-consistently", "program": "dft", "known_error": "Our tests hardly cover such a crystal, and so don't give its error. r²SCAN has no unique form for spins that can tilt. On 60 random magnets with small cells, in the DFT code but with older PAW data and coarser k-meshes, the spin–orbit part in its multicollinear form, which we trust less, differed from the projected form's by a median of 21%, and had the other sign for 6."}, "notes": ["These values belong to the calculated collinear order, which may well not be the real one, and another order would have others.", "The anisotropy is for 0 K, and includes the dipolar energy.", "The remaining notes are on the crystal's structure and ground state.", "Few compounds of Pa have been made, so a missing competing phase is likelier than usual.", "r²SCAN can choose the wrong magnetic order, or give one to a crystal that really has none."], "caution": "Some of these results are doubtful; see the notes after them.", "structure": {"cell": {"a": 5.569, "c": 14.494}, "sites": [["Cd", "3a", 0, 0, 0], ["Cd", "3a", 0, 0, 0.4937], ["Pa", "3a", 0, 0, 0.2238], ["V", "3a", 0, 0, 0.7221], ["O", "9b", 0.0552, 0.3313, 0.796], ["O", "9b", 0.0673, 0.7085, 0.3027]], "relaxed_in": "r²SCAN", "starting_structure": "a calculated one from the Alexandria database"}, "values": {"anisotropy_constant_MJ_per_m3": -0.11, "anisotropy_energy_meV_per_magnetic_atom": -0.086, "easy_plane_at_right_angles_to": "c", "direction_is_clear_of_the_known_error": null, "spin_magnetisation_T": 0.18}, "ground_state": {"method": "r²SCAN", "program": "dft", "energy_above_hull_meV_per_atom": 96, "magnetic_order": "ferromagnetic", "kind_of_order_is_decided_in_this_method": false}, "notes_on_the_results": {"notes": ["These values may be far off, even in sign, since it is an insulator whose V has 2 of one spin's d orbitals, and none of the other's, over 80% full.", "The anisotropy is from self-consistent runs with spin–orbit coupling, which is too strong in a 5f shell for second variation. In r²SCAN, without the coupling, the spin moments within atomic spheres are Pa 0.05, V 1.51 μB. Without spin–orbit coupling, and on a rough k-mesh, the gap is about 0.6 eV. With the coupling, the narrowest in the self-consistent runs is 0.54 eV.", "The spins come out lying in the plane at right angles to c. Along c they cost 0.086 meV per magnetic atom more, so K = −0.107 MJ/m³. In our tests on insulators semilocal functionals have missed by as much as this K, so which direction is easiest is in some doubt.", "The anisotropy field 2|K|/M would be 1.49 T, but no field, magnetic hardness or energy product is given as a value where μ₀M is under 0.2 T.", "None of our tests against measurement had a 5f shell with so small a moment, or none.", "The dipolar part is summed over the spin density of the run without spin–orbit coupling. It leaves out each atom's field on itself, taking an atom to be all the points that lie nearest to it. With touching spheres as the atoms, it would be −0.004 meV per magnetic atom, in place of −0.001.", "In its projected form, r²SCAN sees the spin density only along the direction that is being tested, so a tilt of the spins away from that direction has no exchange field.", "The finest k-mesh has 432 points, with a smearing of 0.05 eV. The directions are compared by their free energies at that smearing. The PAW data and the cutoff, of 594 eV, are the defaults of the DFT code.", "The remaining notes are on the crystal's structure and ground state.", "The magnetic order is undecided, since the lowest states are too close to rank with confidence.", "The gap depends on the order: in r²SCAN and on the same k-points, another state, with opposed spins and no net moment, has a gap that is 0.20 eV wider.", "Without a U, the gap in r²SCAN of a compound with moments on an open d shell can be several times too narrow."]}, "run_times": {"this_property": ["r²SCAN single point (10 atoms, 5×5×5 k-mesh, spin-polarised): 44 s on 8 vCPUs (Intel Xeon).", "NumPy and SciPy, dipolar sum over the spin density: 13 s on 8 vCPUs (Intel Xeon).", "r²SCAN+SOC single point, 4 runs (10 atoms, non-collinear): from 85 s (5×5×5 k-mesh) to 9.6 min (432 k-points) on 8 vCPUs (Intel Xeon), summing to 17 min.", "Together these used 2.5 vCPU-hours."]}}